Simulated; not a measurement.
{"formula": "RbFeCl4", "space_group": "Pnma", "property": "phonon spectrum", "method": {"name": "harmonic phonons by finite displacements in r²SCAN+U+rVV10", "program": "Our DFT code for the forces and phonopy 4.13 for the interpolation, with our own scripts for the force constants and sums", "known_error": "In our tests of r²SCAN, 11 of 136 crystals with a measured structure had an imaginary mode, and in 7 crystals whose lowest mode was at 20i to 73i cm⁻¹, VASP's lay within 9 cm⁻¹ of it."}, "notes": ["The force constants are from frozen waves at 8 distinct wavevectors, on a superlattice that is at least 14 Å across.", "The LO–TO splitting is from Born charges and ε∞ found by perturbation theory in our DFT code with PBEsol+U, on the crystal as relaxed in PBEsol+U, with a U of 3.5 eV on Fe, so the longitudinal modes and the highest frequency are less sure than the rest.", "The optical frequencies at Γ are without the shift of the longitudinal modes.", "The zone's boundary is listed only where a wave doubles the cell.", "The dispersion's lines are in the reciprocal axes of the conventional cell, and run from Γ up to the wave that doubles the primitive cell. A point with * is interpolated, which is least sure for the lowest branches, and can make a real mode imaginary. At ζ = 0 the longitudinal modes have their shift for that direction.", "A negative frequency is an imaginary one.", "Wavevectors q are in the reciprocal axes of the conventional cell.", "The remaining notes are on the crystal's structure and ground state.", "In our tests on five chlorides and bromides, the gap in r²SCAN with a U was up to 1.5 eV too narrow.", "r²SCAN+U+rVV10 can choose the wrong magnetic order, or give one to a crystal that really has none."], "caution": "Some of these results are doubtful; see the notes after them.", "structure": {"cell": {"a": 10.958, "b": 7.025, "c": 9.267}, "sites": [["Rb", "4c", 0.1848, 0.25, 0.1882], ["Fe", "4c", 0.0682, 0.25, 0.6886], ["Cl", "4c", 0.2364, 0.25, 0.5585], ["Cl", "4c", 0.4005, 0.25, 0.9421], ["Cl", "8d", 0.0739, -0.0021, 0.8303]], "relaxed_in": "r²SCAN+U+rVV10 (U = 2.5 eV on Fe)", "starting_structure": "a measured one from the Crystallography Open Database"}, "values": {"has_imaginary_modes": true, "most_imaginary_frequency_cm-1": -24, "most_imaginary_at": "Γ", "highest_frequency_cm-1": 415, "optical_frequencies_at_gamma_cm-1": [-24, -19, -16, -2, 15, 22, 23, 32, 33, 36, 38, 43, 44, 46, 50, 52, 54, 60, 60, 60, 62, 63, 63, 65, 66, 71, 72, 74, 77, 83, 89, 93, 95, 105, 108, 110, 112, 113, 114, 118, 119, 126, 127, 134, 136, 138, 138, 139, 142, 145, 147, 147, 153, 336, 337, 341, 343, 373, 373, 379, 380, 382, 383, 388, 392, 394, 394, 405, 408], "highest_longitudinal_frequency_at_gamma_cm-1": 414, "frequencies_at_zone_boundary_cm-1": {"q = (1/2, 0, 1/2)": [-22, -22, -11, -11, 22, 22, 28, 28, 29, 29, 33, 33, 39, 39, 40, 40, 46, 46, 49, 49, 52, 52, 57, 57, 64, 64, 73, 73, 74, 74, 75, 75, 86, 86, 92, 92, 105, 105, 110, 110, 115, 115, 116, 116, 131, 131, 133, 133, 139, 139, 140, 140, 149, 149, 150, 150, 338, 338, 340, 340, 373, 373, 382, 382, 386, 386, 388, 388, 395, 395, 413, 413], "q = (1/2, 0, 0)": [-22, -22, 11, 11, 12, 12, 15, 15, 19, 19, 38, 38, 39, 39, 44, 44, 50, 50, 51, 51, 54, 54, 60, 60, 65, 65, 66, 66, 69, 69, 70, 70, 87, 87, 99, 99, 108, 108, 112, 112, 116, 116, 117, 117, 126, 126, 136, 136, 137, 137, 141, 141, 145, 145, 154, 154, 336, 336, 342, 342, 373, 373, 380, 380, 382, 382, 392, 392, 396, 396, 415, 415], "q = (0, 0, 1/2)": [-17, -17, -15, -15, 12, 12, 23, 23, 32, 32, 35, 35, 37, 37, 43, 43, 48, 48, 50, 50, 56, 56, 57, 57, 65, 65, 66, 66, 72, 72, 74, 74, 91, 91, 95, 95, 103, 103, 112, 112, 114, 114, 117, 117, 130, 130, 134, 134, 138, 138, 141, 141, 145, 145, 149, 149, 338, 338, 340, 340, 373, 373, 382, 382, 384, 384, 390, 390, 400, 400, 408, 408], "q = (0, 1/2, 1/2)": [-15, -15, -9, -9, 20, 20, 35, 35, 38, 38, 38, 38, 39, 39, 46, 46, 47, 47, 52, 52, 55, 55, 68, 68, 73, 73, 74, 74, 78, 78, 81, 81, 86, 86, 96, 96, 104, 104, 107, 107, 120, 120, 121, 121, 130, 130, 130, 130, 135, 135, 136, 136, 144, 144, 147, 147, 336, 336, 337, 337, 377, 377, 380, 380, 381, 381, 397, 397, 399, 399, 404, 404], "q = (0, 1/2, 0)": [-12, -12, -2, -2, 23, 23, 28, 28, 29, 29, 39, 39, 45, 45, 48, 48, 48, 48, 55, 55, 57, 57, 59, 59, 68, 68, 72, 72, 83, 83, 85, 85, 88, 88, 95, 95, 102, 102, 108, 108, 122, 122, 122, 122, 127, 127, 129, 129, 135, 135, 135, 135, 145, 145, 147, 147, 336, 336, 337, 337, 378, 378, 379, 379, 389, 389, 390, 390, 400, 400, 404, 404], "q = (1/2, 1/2, 0)": [5, 5, 5, 5, 26, 26, 26, 26, 36, 36, 36, 36, 38, 38, 38, 38, 49, 49, 49, 49, 64, 64, 64, 64, 74, 74, 74, 74, 82, 82, 82, 82, 90, 90, 90, 90, 105, 105, 105, 105, 120, 120, 120, 120, 129, 129, 129, 129, 136, 136, 136, 136, 146, 146, 146, 146, 337, 337, 337, 337, 379, 379, 379, 379, 388, 388, 388, 388, 404, 404, 404, 404], "q = (1/2, 1/2, 1/2)": [12, 12, 12, 12, 28, 28, 28, 28, 36, 36, 36, 36, 42, 42, 42, 42, 48, 48, 48, 48, 61, 61, 61, 61, 69, 69, 69, 69, 85, 85, 85, 85, 92, 92, 92, 92, 104, 104, 104, 104, 121, 121, 121, 121, 129, 129, 129, 129, 135, 135, 135, 135, 147, 147, 147, 147, 337, 337, 337, 337, 377, 377, 377, 377, 389, 389, 389, 389, 403, 403, 403, 403]}, "dispersion_cm-1": {"(ζ, 0, 0)": {"ζ = 0": [-24, -19, -16, -2, 0, 0, 0, 22, 22, 23, 32, 33, 36, 37, 43, 44, 46, 50, 52, 54, 59, 60, 60, 62, 63, 63, 65, 66, 71, 72, 74, 77, 83, 89, 93, 104, 105, 108, 110, 112, 113, 114, 118, 119, 126, 127, 134, 136, 138, 138, 139, 142, 145, 147, 153, 153, 336, 337, 341, 343, 373, 373, 379, 380, 382, 383, 390, 392, 393, 405, 408, 414], "ζ = 1/12*": [-24, -19, -17, 3, 3, 3, 7, 22, 22, 23, 32, 33, 36, 38, 43, 44, 46, 50, 53, 54, 59, 60, 60, 62, 64, 64, 66, 66, 70, 72, 72, 78, 81, 90, 93, 103, 105, 108, 110, 112, 113, 114, 118, 119, 126, 127, 134, 136, 138, 138, 139, 142, 145, 147, 153, 153, 336, 337, 341, 343, 373, 373, 379, 380, 382, 383, 390, 392, 393, 404, 409, 415], "ζ = 1/4*": [-24, -19, -15, 8, 10, 10, 15, 20, 22, 26, 28, 36, 36, 38, 42, 47, 47, 49, 54, 55, 55, 57, 61, 62, 65, 66, 66, 66, 67, 69, 72, 76, 81, 92, 95, 102, 105, 110, 111, 111, 114, 115, 118, 118, 126, 126, 135, 136, 137, 138, 140, 142, 145, 146, 154, 154, 336, 337, 342, 343, 373, 373, 380, 380, 382, 382, 391, 393, 393, 401, 412, 415], "ζ = 1/2": [-22, -22, 11, 11, 12, 12, 15, 15, 19, 19, 38, 38, 39, 39, 44, 44, 50, 50, 51, 51, 54, 54, 60, 60, 65, 65, 66, 66, 69, 69, 70, 70, 87, 87, 99, 99, 108, 108, 112, 112, 116, 116, 117, 117, 126, 126, 136, 136, 137, 137, 141, 141, 145, 145, 154, 154, 336, 336, 342, 342, 373, 373, 380, 380, 382, 382, 392, 392, 396, 396, 415, 415]}, "(0, ζ, 0)": {"ζ = 0": [-19, -16, -12, -2, 0, 0, 0, 15, 22, 23, 32, 33, 36, 37, 43, 44, 46, 50, 52, 59, 60, 60, 62, 63, 63, 63, 65, 66, 71, 74, 77, 80, 83, 89, 93, 95, 105, 108, 110, 112, 114, 114, 118, 119, 127, 129, 134, 136, 138, 138, 139, 142, 145, 147, 147, 153, 336, 337, 341, 343, 373, 379, 380, 382, 383, 388, 392, 393, 394, 397, 405, 408], "ζ = 1/4*": [-17, -12, -5, -3, 12, 14, 23, 26, 28, 30, 35, 37, 38, 41, 48, 48, 49, 51, 53, 56, 56, 58, 60, 61, 64, 65, 67, 72, 77, 78, 82, 82, 86, 87, 89, 93, 103, 106, 108, 111, 119, 120, 120, 120, 128, 128, 131, 133, 136, 137, 137, 137, 145, 146, 146, 151, 335, 336, 339, 340, 376, 379, 379, 380, 386, 389, 390, 395, 396, 400, 402, 407], "ζ = 1/2": [-12, -12, -2, -2, 23, 23, 28, 28, 29, 29, 39, 39, 45, 45, 48, 48, 48, 48, 55, 55, 57, 57, 59, 59, 68, 68, 72, 72, 83, 83, 85, 85, 88, 88, 95, 95, 102, 102, 108, 108, 122, 122, 122, 122, 127, 127, 129, 129, 135, 135, 135, 135, 145, 145, 147, 147, 336, 336, 337, 337, 378, 378, 379, 379, 389, 389, 390, 390, 400, 400, 404, 404]}, "(0, 0, ζ)": {"ζ = 0": [-24, -19, -16, -2, 0, 0, 0, 15, 22, 30, 32, 33, 36, 37, 43, 44, 46, 50, 52, 54, 59, 60, 60, 62, 63, 65, 66, 71, 71, 72, 77, 79, 84, 89, 93, 95, 107, 108, 110, 112, 113, 114, 118, 119, 126, 127, 135, 136, 138, 138, 139, 142, 145, 147, 148, 153, 336, 337, 341, 343, 373, 373, 379, 382, 383, 388, 392, 393, 394, 400, 405, 411], "ζ = 1/4*": [-23, -18, -16, -9, 7, 15, 19, 22, 26, 28, 28, 36, 39, 40, 41, 43, 47, 47, 49, 55, 57, 59, 59, 60, 64, 64, 67, 68, 72, 74, 75, 75, 88, 90, 94, 95, 105, 105, 111, 113, 114, 115, 116, 119, 126, 130, 136, 136, 137, 138, 140, 142, 145, 146, 148, 152, 336, 338, 340, 342, 373, 373, 381, 382, 382, 387, 391, 391, 397, 401, 407, 410], "ζ = 1/2": [-17, -17, -15, -15, 12, 12, 23, 23, 32, 32, 35, 35, 37, 37, 43, 43, 48, 48, 50, 50, 56, 56, 57, 57, 65, 65, 66, 66, 72, 72, 74, 74, 91, 91, 95, 95, 103, 103, 112, 112, 114, 114, 117, 117, 130, 130, 134, 134, 138, 138, 141, 141, 145, 145, 149, 149, 338, 338, 340, 340, 373, 373, 382, 382, 384, 384, 390, 390, 400, 400, 408, 408]}}, "density_of_states": {"bin_width_cm-1": 25, "percent_of_modes": [7, 16, 15, 9, 11, 16, 1, 0, 0, 0, 0, 0, 0, 6, 1, 12, 4], "percent_imaginary": 3.2}, "mean_frequency_cm-1": null, "zero_point_energy_meV_per_atom": null, "vibrational_entropy_J_per_K_mol_atoms": null, "isochoric_heat_capacity_J_per_K_mol_atoms": null}, "ground_state": {"method": "r²SCAN+U+rVV10", "program": "our DFT code", "energy_above_hull_meV_per_atom": 0, "magnetic_order": "antiferromagnetic"}, "notes_on_the_results": {"notes": ["There are imaginary modes at 6 of the 8 wavevectors that were calculated. The lowest calculated mode is 24i cm⁻¹ at Γ. It has 77% of its kinetic energy on Cl and 22% on Rb. Cl moves furthest. So the crystal would probably distort at 0 K, unless zero-point motion prevents it. Heat can make such a structure stable, which harmonic phonons can't show.", "The sums over the modes don't count as values, since they need every mode to be real. With every imaginary mode, which is 3.2% of all, taken as a real one of the same size, the sums over the zone give a mean frequency of 145 cm⁻¹, a zero-point energy of 26.9 meV per atom, and at 298 K an entropy of 45.8 and a heat capacity of 23.3 J/(K·mol of atoms). The lowest gap in the spectrum runs from 154 to 335 cm⁻¹.", "The forces are those of its calculated antiferromagnetic order at 0 K.", "The remaining notes are on the crystal's structure and ground state.", "An atom of Fe has a shortest bond of 2.20 Å, against 2.04 in the starting structure."]}, "run_times": {"this_property": ["Our DFT code, r²SCAN+U+rVV10 single point, 93 runs (spin-polarised): from 23 s (24 atoms, 32 k-points) to 1.8 min (48 atoms, 16 k-points) on 16 vCPUs, summing to 82 min.", "Our DFT code, PBEsol+U single point (24 atoms, 16 k-points, spin-polarised): 27 s on 4 vCPUs (AMD EPYC).", "Our DFT code, PBEsol+U single point (24 atoms, 60 k-points, spin-polarised): 20 s on 16 vCPUs (AMD EPYC).", "Our DFT code, PBEsol+U relaxation (24 atoms, 16 k-points, spin-polarised, 8 steps): 26 s on 16 vCPUs (AMD EPYC).", "Our DFT code, PBEsol+U single point with band energies, 2 runs (24 atoms, 60 k-points, spin-polarised): 37 s (bands at 16 k-points) and 47 s (bands at 41 k-points) on 16 vCPUs (AMD EPYC).", "Our DFT code, PBEsol+U DFPT permittivity and Born charges with their ground state (24 atoms, 24 k-points, further k-points of its own for the field's response, spin-polarised): 86 s on 16 vCPUs (AMD EPYC).", "phonopy, phonon spectrum and thermal properties from given force constants (24 atoms): 4 s on 4 vCPUs (AMD EPYC).", "phonopy, phonon density of states from given force constants (24 atoms): 2 s on 4 vCPUs (AMD EPYC).", "phonopy, phonon dispersion from given force constants (24 atoms): 2 s on 4 vCPUs (AMD EPYC).", "Together these used 23 vCPU-hours."]}}